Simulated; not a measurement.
{"formula": "Y2WCoSi2C", "space_group": "Cm", "property": "Bader charges", "method": {"name": "r²SCAN, with Bader's analysis of the density", "program": "our DFT code", "known_error": "In our tests on over 100 crystals, our DFT code's and VASP's mean charges of an element differed by 0.01 e in the median, and by about 0.3 e at most, in perchlorates, where our DFT code's match a calculation with all the electrons."}, "notes": ["Sites are numbered by element in the order of the structure's list, and are given only where an element's atoms differ by 0.05 e or more.", "A Bader charge is not an oxidation state: in a salt it's usually smaller, and in an alloy it also counts how the atoms share the space.", "Our own script averages the atoms' charges, and gives any maximum of the density on a bond between two like atoms of a non-metal or metalloid to those atoms.", "Electrons between the atoms, as in an electride, count as an atom's unless the density has a maximum there.", "The values leave out spin–orbit coupling.", "The remaining notes are on the crystal's structure and ground state.", "r²SCAN puts the magnetic metals Cr, Fe and Co too low in energy beside many of their compounds, so one that has been made can seem unstable, most of all where that element is among its competing phases."], "values": {"mean_charges_e": {"Y": 1.71, "W": 0.23, "Co": -0.31, "Si": -0.88, "C": -1.59}, "charges_of_unlike_sites_e": {"Si1": -0.75, "Si2": -1.01}, "mean_basin_volumes_Å3": {"Y": 14.8, "W": 18.4, "Co": 13.9, "Si": 20.1, "C": 13.6}}, "structure": {"cell": {"a": 10.877, "b": 3.883, "c": 6.954, "beta": 128.02}, "sites": [["Y", "2a", 0, 0, 0], ["Y", "2a", 0.1362, 0, 0.5947], ["W", "2a", 0.369, 0, 0.2088], ["Co", "2a", 0.7722, 0, 0.3838], ["Si", "2a", 0.4068, 0, 0.597], ["Si", "2a", 0.7011, 0, 0.9799], ["C", "2a", 0.577, 0, 0.3041]], "relaxed_in": "r²SCAN", "starting_structure": "a calculated one from the Open Quantum Materials Database"}, "ground_state": {"method": "r²SCAN", "program": "our DFT code", "energy_above_hull_meV_per_atom": 75, "magnetic_order": "none"}, "run_times": {"this_property": ["Our DFT code, r²SCAN single point with Bader charges (7 atoms, 756 k-points): 43 s on 4 vCPUs (Intel Xeon)."]}}